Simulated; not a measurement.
{"series": "The intrinsic stacking fault on (1 1 1) in zinc-blende GaAs, by biaxial strain", "what_changes": "the biaxial strain", "about": "These values are gathered from the members' own records, and the series may have further members that aren't given here. A pair of members is compared in the methods that have both. The methods disagree on it if two put it in opposite orders, each by more than any stated margin, and it's otherwise too close to tell if one is within that margin. Signs are counted likewise. A percentage is null where the mean size is within the margin. Agreement between methods doesn't show that they're right.", "quantities": [{"quantity": "the fault's energy, in mJ/m²", "methods_and_checks": [{"for": ["−2% of biaxial strain", "+2% of biaxial strain"], "about": "r²SCAN relaxed a member in the DFT code, with plane waves and PAW, and any other functional is a single point on that structure, scaled to its own volume but for HSE06 and TASK. The strain lies in the fault's plane, and the crystal is free along the normal. Against measured intrinsic, I2 and single Shockley faults in 20 semiconductors, the median error was 10% (6 mJ/m²) in r²SCAN, 11% in HSE06, 18% in PBEsol and 29% in LDA. r²SCAN missed by a factor of 1.7 to 4.6 in ZnO, where it was low, and in GaN, InN, BeO, ZnS and ZnSe, where it was high. Other stackings' energies weren't checked. The effect of strain or of carriers hasn't been checked against measurements."}, {"for": ["none"], "about": "r²SCAN relaxed a member in the DFT code, with plane waves and PAW, and any other functional is a single point on that structure, scaled to its own volume but for HSE06 and TASK. Against measured intrinsic, I2 and single Shockley faults in 20 semiconductors, the median error was 10% (6 mJ/m²) in r²SCAN, 11% in HSE06, 18% in PBEsol and 29% in LDA. r²SCAN missed by a factor of 1.7 to 4.6 in ZnO, where it was low, and in GaN, InN, BeO, ZnS and ZnSe, where it was high. Other stackings' energies weren't checked."}], "members": [{"member": "−2% of biaxial strain", "r2SCAN": 39.2, "HSE06": 33.4, "PBEsol": 35.4, "LDA": 36.7}, {"member": "none", "r2SCAN": 53.2, "HSE06": 45.5, "PBEsol": 48.9, "LDA": 51.8}, {"member": "+2% of biaxial strain", "r2SCAN": 67.3, "HSE06": 57.6, "PBEsol": 62.6, "LDA": 67.2}], "agreement": {"margin": 2.0, "all methods": {"on_each_member's_sign": {"agree": 3, "disagree": 0}, "on_each_pair's_order": {"agree": 3, "disagree": 0}}, "HSE06 against r2SCAN": {"on_each_member's_sign": {"agree": 3, "disagree": 0}, "on_each_pair's_order": {"agree": 3, "disagree": 0}, "mean_difference": -7.73, "mean_absolute_difference_as_percent_of_the_mean_size": 14.5, "mean_absolute_difference_in_changes_between_members_as_percent_of_their_mean_size": 13.9}, "PBEsol against r2SCAN": {"on_each_member's_sign": {"agree": 3, "disagree": 0}, "on_each_pair's_order": {"agree": 3, "disagree": 0}, "mean_difference": -4.27, "mean_absolute_difference_as_percent_of_the_mean_size": 8.0, "mean_absolute_difference_in_changes_between_members_as_percent_of_their_mean_size": 3.2}, "LDA against r2SCAN": {"on_each_member's_sign": {"agree": 3, "disagree": 0}, "on_each_pair's_order": {"agree": 3, "disagree": 0}, "mean_difference": -1.33, "mean_absolute_difference_as_percent_of_the_mean_size": 2.5, "mean_absolute_difference_in_changes_between_members_as_percent_of_their_mean_size": 8.5}}}, {"quantity": "the narrowing of the gap in the repeated cell, in eV", "methods_and_checks": [{"for": ["−2% of biaxial strain", "+2% of biaxial strain"], "about": "Repeating the fault confines an edge that it doesn't bind, which lessens a narrowing or makes it negative. A lone fault has no such part. r²SCAN relaxed a member in the DFT code, with plane waves and PAW, and any other functional is a single point on that structure, scaled to its own volume but for HSE06 and TASK. Against 12 measured falls of an exciton's energy at stacking faults, HSE06's narrowing had a median error of 23% (0.03 eV). It was within 15% for six of seven faults in 4H-SiC and 78% too large for the (4,1) fault, and 31 to 52% too small in GaN, ZnO and GaAs. Other boundaries' levels weren't checked. Cells half as long again moved five narrowings by 0.02 eV (14%) on average, and more than doubled 3C-SiC's, which is polar. The effect of strain or of carriers hasn't been checked against measurements."}, {"for": ["none"], "about": "Repeating the fault confines an edge that it doesn't bind, which lessens a narrowing or makes it negative. A lone fault has no such part. r²SCAN relaxed a member in the DFT code, with plane waves and PAW, and any other functional is a single point on that structure, scaled to its own volume but for HSE06 and TASK. Against 12 measured falls of an exciton's energy at stacking faults, HSE06's narrowing had a median error of 23% (0.03 eV). It was within 15% for six of seven faults in 4H-SiC and 78% too large for the (4,1) fault, and 31 to 52% too small in GaN, ZnO and GaAs. Other boundaries' levels weren't checked. Cells half as long again moved five narrowings by 0.02 eV (14%) on average, and more than doubled 3C-SiC's, which is polar."}], "members": [{"member": "−2% of biaxial strain", "HSE06": 0.016, "r2SCAN": 0.013, "TASK": 0.012}, {"member": "none", "HSE06": 0.011, "r2SCAN": 0.012, "TASK": 0.01}, {"member": "+2% of biaxial strain", "HSE06": -0.017, "r2SCAN": -0.015, "TASK": -0.016}], "agreement": {"margin": 0.01, "all methods": {"on_each_member's_sign": {"agree": 2, "disagree": 0, "too_close_to_tell": 1}, "on_each_pair's_order": {"agree": 2, "disagree": 0, "too_close_to_tell": 1}}, "r2SCAN against HSE06": {"on_each_member's_sign": {"agree": 3, "disagree": 0}, "on_each_pair's_order": {"agree": 2, "disagree": 0, "too_close_to_tell": 1}, "mean_difference": 0.0, "mean_absolute_difference_as_percent_of_the_mean_size": 13.6, "mean_absolute_difference_in_changes_between_members_as_percent_of_their_mean_size": 15.2}, "TASK against HSE06": {"on_each_member's_sign": {"agree": 2, "disagree": 0, "too_close_to_tell": 1}, "on_each_pair's_order": {"agree": 2, "disagree": 0, "too_close_to_tell": 1}, "mean_difference": -0.00133, "mean_absolute_difference_as_percent_of_the_mean_size": 13.6, "mean_absolute_difference_in_changes_between_members_as_percent_of_their_mean_size": 15.2}}}]}